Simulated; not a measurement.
{"formula": "In3Ga2Sn3", "space_group": "Immm", "property": "plasma frequency and Fermi velocity", "method": {"name": "r²SCAN", "program": "The DFT code and BoltzTraP2 26.3.1", "known_error": "In our tests on 28 metals, its plasma frequencies missed the measured ones by 13% in the median and were mostly too high, most of all in the magnets Fe and FeSn, at 1.7 and 2.6 times the measured."}, "notes": ["BoltzTraP2 interpolated the bands from 9786 irreducible k-points. The sums over the Fermi surface are at 300 K, without spin–orbit coupling. The plasma frequency is Drude's, unscreened. All electrons are taken to have one mean free path λ, which isn't calculated. Correlations that make electrons heavier are left out.", "The remaining notes are on the crystal's structure and ground state.", "r²SCAN puts grey tin, the reference for Sn, about 0.1 eV per atom too far below white tin, the metal (against the real difference in Mehl et al., arXiv:2010.07168). So a metal's formation energy can be about 0.1 eV too high for each Sn atom, as our fit to measured intermetallics also finds, with a wide scatter. That changes its energy above the hull only where elemental Sn is a competing phase."], "structure": {"cell": {"a": 4.786, "b": 4.936, "c": 16.69}, "sites": [["In", "2a", 0, 0, 0], ["In", "4j", 0.5, 0, 0.1337], ["Ga", "4i", 0, 0, 0.2478], ["Sn", "2c", 0.5, 0.5, 0], ["Sn", "4j", 0.5, 0, 0.3596]], "relaxed_in": "r²SCAN", "starting_structure": "a calculated one from the Alexandria database"}, "values": {"plasma_frequency_eV": 8.51, "rms_fermi_velocity_1e5_m_per_s": 12.1, "resistivity_times_mean_free_path_1e-16_ohm_m2": 8.9, "lowest_plasma_frequency_eV": 8.17, "highest_plasma_frequency_eV": 8.89, "resistivity_times_mean_free_path_along_best_axis_1e-16_ohm_m2": 8.13, "resistivity_times_mean_free_path_along_worst_axis_1e-16_ohm_m2": 9.35}, "ground_state": {"method": "r²SCAN", "program": "dft", "energy_above_hull_meV_per_atom": 131, "magnetic_order": "none"}, "notes_on_the_results": {"notes": ["The plasma frequency is 8.89 eV along a, 8.45 along c and 8.17 along b, with a root mean square of 8.51. On their own k-mesh, these sums have 0.47 states per eV and atom at the Fermi level.", "The resistivity times λ is 8.13 × 10⁻¹⁶ Ω m² along a, 9.35 along b and 9.35 along c, with a harmonic mean of 8.90."]}, "run_times": {"this_property": ["r²SCAN single point with band energies (8 atoms, 240 k-points, bands at 73 k-points): 20 s on 4 vCPUs (AMD EPYC).", "r²SCAN single point with band energies, 14 runs (8 atoms, 240 k-points): from 11 s (bands at 192 k-points) to 69 s (bands at 2,447 k-points) on 16 vCPUs (AMD EPYC), summing to 6.7 min.", "BoltzTraP2, band interpolation and Boltzmann transport, 4 runs (8 atoms): from 13 s (5 bands, 192 irreducible k-points) to 19 s (6 bands, 1,235 irreducible k-points) on 4 vCPUs (AMD EPYC), summing to 62 s.", "BoltzTraP2, band interpolation and Boltzmann transport, 2 runs (8 atoms, 6 bands): 42 s (3,480 irreducible k-points) and 6.0 min (9,786 irreducible k-points) on 32 vCPUs.", "Together these used 5.4 vCPU-hours."]}}